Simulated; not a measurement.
{"material": "amorphous Si₇₂Ba₁₉Mg₉ oxynitride with 59% N", "nominal_atomic_percent": {"Ba": 8.16, "Mg": 3.87, "N": 33.66, "O": 23.39, "Si": 30.93}, "how_its_cells_were_made": "The learned potential PET-MAD-S 1.6 cooled 6 melts of about 101 atoms (starting temperature 3400 to 4200 K) at 76 to 93 K/ps, with its pressure corrected to DFT's, to 45% of their starting temperature, and then to 300 K in a few ps. VASP, in r²SCAN+rVV10 without spin, then relaxed each glass's atoms and volume at 0 K. Springs kept the hot anions from pairing. So fast a quench leaves more disorder than a real glass has, and the composition may really crystallise or unmix.", "cells": 6, "density": {"method": "The volume that VASP's r²SCAN+rVV10 gave after the learned potential's quench.", "known_error": "It was 4% from the measured density (root mean square) in 45 oxide glasses and dense films.", "g_per_cm3": 3.47}, "thermal_conductivity": {"method": "Calculated by the harmonic theory of Allen and Feldman, in r²SCAN+rVV10 without spin, by our plane-wave PAW DFT code. That relaxed each cell's atoms again at its volume, to 0.003 eV/Å, and found its force constants by perturbation theory, at 500 eV and Γ. They were interpolated to 4×4×4 wavevectors, with the long-ranged forces of the Born charges. A mode's diffusivity sums its couplings to the others by the heat flux, and we gave that sum's delta function a Gaussian's standard deviation of 1.5 meV, which is four spacings of the lower half of the modes. The modes have Bose–Einstein statistics, and the structure is frozen at every temperature. Anharmonicity, the long free paths of sound waves, any electrons' heat and a film's interfaces are left out.", "known_error": "It usually reads low, and it failed its check on films. For about 55 bulk oxide glasses at room temperature, it gave a median 0.8 of the measured value, and 0.65 to 1.1 for eight in ten. About a quarter of those were measured as diffusivities, which we multiplied by our own heat capacities. For 19 oxide and nitride films the median was 0.8 too, but that range was 0.5 to 1.6, and it predicted the changes between one laboratory's films no better than assuming none. In–Zn and In–Ga–Zn oxides read 0.45 to 0.75, and no oxide of Hf or Zr could be checked. Other temperatures are nearly unchecked, and the cold values can be much lower still, as Si₃N₄'s was at 100 K.", "numerical_tests": "In tests on three to fourteen oxide cells each, other k-points, a higher cutoff or HSE06 moved the value at 300 K by under 2%. Twice the atoms moved Al₂O₃'s by 2%, and SiO₂'s by −1 ± 8%. VASP's force constants, with our own sum, agreed within 3% in two cells.", "at_300_k_w_per_m_k": 0.772, "its_standard_error_over_the_cells": 0.01, "by_cell_at_300_k_w_per_m_k": {"1": 0.757, "2": 0.761, "3": 0.737, "4": 0.816, "5": 0.759, "6": 0.802}, "thermal_diffusivity_at_300_k_mm2_per_s": 0.418, "by_temperature_w_per_m_k": {"100 K": 0.332, "150 K": 0.495, "200 K": 0.616, "250 K": 0.705, "300 K": 0.772, "400 K": 0.863, "500 K": 0.918, "600 K": 0.953}}, "minimum_thermal_conductivity": {"method": "Cahill and Pohl's formula, for comparison, with the speeds of sound from Voigt's averages of VASP's r²SCAN+rVV10 elastic constants. For those a learned potential proposed how the ions follow a strain.", "known_error": "For about 75 oxides and nitrides, the value at 300 K was a median 1.0 times the measured one, and 0.7 to 1.6 for eight in ten. Such cells' Young's moduli average about a fifth under the measured ones, so the speeds are probably a tenth low.", "longitudinal_and_transverse_speeds_km_per_s": [6.25, 3.49], "at_300_k_w_per_m_k": 1.1, "at_high_temperature_w_per_m_k": 1.3}, "thermodynamics": {"method": "Our harmonic sums over the same r²SCAN+rVV10 modes of our DFT code, at constant volume.", "known_error": "They weren't checked against measurements. They leave out anharmonicity, expansion, the glass transition and the configurational entropy.", "heat_capacity_j_per_g_k": {"100 K": 0.194, "150 K": 0.299, "200 K": 0.391, "250 K": 0.469, "300 K": 0.533, "400 K": 0.627, "500 K": 0.689, "600 K": 0.731}, "vibrational_entropy_at_300_k_j_per_k_and_mole_of_atoms": 15.2, "zero_point_energy_mev_per_atom": 95.8}, "vibrations": {"method": "Our sums over the same harmonic r²SCAN+rVV10 modes and Allen–Feldman diffusivities of our DFT code, with the cells pooled. A participation ratio is 1 where all atoms share a mode's energy equally.", "known_error": "They weren't checked against measurements. In four cells of various glasses, VASP's wavenumbers agreed within about 5 cm⁻¹ (root mean square). So small a cell describes the lowest band poorly, and overstates a localised mode's participation ratio.", "columns": ["per cent of the modes", "their mean diffusivity in mm²/s", "per cent of the conductivity at 300 K", "their mean participation ratio at Γ", "per cent of the infrared intensity at Γ, by the Born charges of every cell"], "by_wavenumber_per_cm": {"0 to 100": [7.9, 0.45, 13.6, 0.08, 0.9], "100 to 200": [11.2, 0.537, 22.1, 0.37, 2.2], "200 to 300": [12.1, 0.527, 21.7, 0.43, 1.9], "300 to 400": [12.3, 0.478, 17.9, 0.45, 3.4], "400 to 500": [11.5, 0.387, 11.9, 0.44, 7.8], "500 to 600": [7.7, 0.266, 4.6, 0.36, 6.8], "600 to 700": [7.3, 0.217, 2.8, 0.29, 5.0], "700 to 800": [7.2, 0.192, 2.0, 0.26, 12.9], "800 to 900": [6.9, 0.204, 1.6, 0.21, 20.4], "900 to 1000": [6.2, 0.186, 1.0, 0.15, 17.5], "1000 to 1100": [5.6, 0.196, 0.7, 0.13, 11.9], "1100 to 1200": [3.1, 0.155, 0.2, 0.07, 6.8], "1200 to 1300": [1.0, 0.111, 0.0, 0.04, 2.2], "1300 to 1400": [0.1, 0.018, 0.0, 0.02, 0.2]}}, "dielectric_response": {"method": "Perturbation theory in r²SCAN+rVV10 by our DFT code, on a shifted 2×2×2 mesh, with the ions' part from the harmonic modes at Γ. One soft mode can dominate that part in a cell, so these are medians over every cell.", "known_error": "These weren't themselves checked against measurements. In 356 oxide cells both constants were a median 2% above those of a method in VASP, whose static constant erred by about 25% against measured oxides. That one was 1.6 to 1.8 times too high for five of nine films with much La or Zr, and only 0.4 to 0.6 of the four highest measured constants, those of Nb₂O₅, SrTa₂O₆, LaLuO₃ and a bismuth borate.", "electronic_dielectric_constant": 3.38, "static_dielectric_constant": 9.47, "mean_born_charges_e": {"Ba": 2.68, "Mg": 1.99, "N": -2.31, "O": -2.0, "Si": 3.06}}, "run_times": ["r²SCAN+rVV10 relaxation, perturbation theory with a field and Allen–Feldman sums in our DFT code, 6 runs (100 to 103 atoms): 412 to 518 s each on 16 vCPUs (AMD EPYC)."]}